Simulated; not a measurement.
{"formula": "NbCrSi", "space_group": "P-62m", "property": "orbital make-up of the electronic states", "method": {"name": "r²SCAN, with Löwdin's projections of the states", "program": "our DFT code", "known_error": "In our tests on 61 crystals, our DFT code and VASP agreed within 0.05 eV on a centre and 1 point on a share nine times in ten, but another choice of orbitals often changes a share by 10 to 60% of itself, and typically moves a centre by 0.1 eV, or by 0.3 for an early metal's d and 0.7 for a metal's p."}, "notes": ["Our DFT code projects the states on free atoms' orbitals, made orthogonal by Löwdin's method, and our own script averages over energy, so counts and shares are approximate.", "A shell's centre is the mean energy of the middle 80% of its filled states, over all its element's atoms, and its marks are the means around their 10% and 90% points. Its count includes its share of the bonds, so a formally empty shell has one too.", "Energies are from the Fermi level, and states are counted down to −17 eV. A shell may have gaps between its marks, so its centre is a mean and needn't be a level. Weight in a distant band can pull a mark far out, and the centre too.", "Densities of states are of both spins, and are converged to about 5%, except beside narrow peaks and in dips. Those at the Fermi level are averaged over about 0.1 eV, so beside a steep edge they take in its tail.", "The rest of the states lies in shells that aren't named, such as most elements' outer s, or in no orbital, as between the atoms. Most metals' empty p shells aren't projected on, so their neighbours' counts and shares take in part of that weight.", "The remaining notes are on the crystal's structure and ground state.", "r²SCAN puts the magnetic metals Cr, Fe and Co too low in energy beside many of their compounds, so one that has been made can seem unstable, most of all where that element is among its competing phases.", "r²SCAN can give a metal moments that are too large, or that the real one lacks, and can choose the wrong order."], "caution": "The crystal's structure or ground state is in some doubt; see the notes after the results.", "values": {"filled_shells": {"Nb 4d": {"electrons_per_atom": 4.4, "centre_eV": -2.63, "lower_mark_eV": -6.1, "upper_mark_eV": -0.8}, "Cr 3d": {"electrons_per_atom": 5.1, "centre_eV": -2.27, "lower_mark_eV": -4.6, "upper_mark_eV": -0.8}, "Si 3p": {"electrons_per_atom": 3.0, "centre_eV": -3.74, "lower_mark_eV": -5.6, "upper_mark_eV": -1.8}}, "states_at_the_fermi_level_per_eV_per_atom": 0.48, "mean_states_per_eV_per_atom_in_ranges_from_the_fermi_level": {"−1.5 to 0 eV": 0.66, "−0.3 to 0 eV": 0.51, "0 to 0.3 eV": 0.64, "0 to 1.5 eV": 0.78}, "shares_at_the_fermi_level_percent": {"Cr 3d": 46, "Nb 4d": 42, "Si 3p": 7, "the rest": 5}, "states_at_the_fermi_level_per_eV_per_atom_of_its_element": {"Nb 4d": 0.61, "Cr 3d": 0.66, "Si 3p": 0.1}}, "structure": {"cell": {"a": 6.467, "c": 3.646}, "sites": [["Nb", "3f", 0.4157, 0, 0], ["Cr", "3g", 0.7552, 0, 0.5], ["Si", "1a", 0, 0, 0], ["Si", "2d", "1/3", "2/3", 0.5]], "relaxed_in": "r²SCAN", "starting_structure": "a calculated one from the Materials Project"}, "ground_state": {"method": "r²SCAN", "program": "our DFT code", "energy_above_hull_meV_per_atom": 29, "magnetic_order": "ferromagnetic"}, "notes_on_the_results": {"notes": ["Within 1.5 eV of the Fermi level the density of states, per eV and atom and averaged over about 0.1 eV, is highest (1.34) at the lower end of that range. Within 1.5 eV of the Fermi level it is lowest (0.36) at −0.65 eV.", "The remaining notes are on the crystal's structure and ground state.", "The crystal lies 29 meV per atom above another structure of this formula, one from our own calculations in space group Pnma."]}, "run_times": {"this_property": ["Our DFT code, r²SCAN single point with density of states (9 atoms, 490 k-points, 2,592-point k-mesh for the density of states, spin-polarised): 40 s on 16 vCPUs (Intel Xeon)."]}}